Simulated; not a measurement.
{"fragment": "cyclo[CCCCHCHCH]", "formula": "C6H3", "covered_by": "Si*, 18 in the cell, or 14.5 a nm²", "face": "tetragonal WSi₂(112)", "about": "Part of a network of reactions for the thermal atomic layer deposition of WSi2 on itself. The slab was cut from the crystal at rev-vdW-DF2's lattice (a = 3.226, c = 7.858 Å), and is 8.4 Å thick, with its lowest 57% of atoms held and Si outermost. In rev-vdW-DF2 it had the lowest surface energy of 19 endings of 9 low-index faces that aren't polar, each in its smallest cell, at chemical potentials midway between those of the film's equilibria with its two neighbouring solids. In rev-vdW-DF2's tests of this slab with Cl, CO and an adatom, a finer k-mesh than the energies' moved an energy of adsorption by up to 0.005 eV (0.3%), a wider cell (where the site was the same) by 0.04 eV (2.4%), and more held layers by 0.09 eV (5.5%), where the percentages are of those energies' mean size. Its outer atoms shift off their symmetric places, in patterns that lie within 0.02 eV a cell of one another. The film is taken to be this form of the crystal, though it may grow in another, or be amorphous.", "method": "Plane-wave PAW DFT in our DFT code. rev-vdW-DF2 made the structures and vibrations, from starts that learned potentials proposed, and r²SCAN+rVV10, optB88-vdW and RPBE are single points on those structures. optB88-vdW is close kin to rev-vdW-DF2, so their agreement shows little. RPBE has no dispersion, so it binds large fragments too weakly, to the slab and to each other. A star marks what is adsorbed. Energies are electronic, with no zero-point energy unless they say so. PET-MAD ran with D3 dispersion. The slab is W24Si60, with its lowest 48 atoms held, in a cell of 1.24 nm² by 27.5 Å, with a dipole correction. Its k-mesh is 2×2 shifted for structures and 3×3 for energies, which are extrapolated from a Gaussian smearing of 0.2 eV. Each energy had a search for lower electronic states. rev-vdW-DF2's also tested for a magnet, and the other methods have spin only where it found one. In a bond or a structure the slab's atoms are marked (s) and the layer's (l), and z is from the slab's highest atom under the layer alone. Atoms count as bonded within 1.22 times the sum of their covalent radii plus 0.1 Å, and hollows of different stacking aren't told apart. Wavenumbers are with the slab held still, so by the reduced mass the stretch of a bond to one of its atoms is too low, by up to about half where that atom is much the lighter. The layer is held still too, so the stretch of a heavy atom's bond to one of its light atoms can be several times too low. The layer serves as the surface. Its atoms stay near their places in the lowest arrangement found in which all touch the slab, and none of the slab's moves by over about 1.8 Å. Each energy is taken against that layer alone. Whatever the equation names is added to the whole layer. Whether such a layer would form, or last at a process's temperature, isn't tested here.", "the_layer_alone_in_rev-vdW-DF2": {"copies_by_their_bonds": {"Si to 1 Si": 7, "Si to 2 Si and 1 W": 6, "Si to 2 Si": 2, "Si to 1 Si and 1 W": 1, "Si to 3 Si and 1 W": 1, "Si to 3 Si": 1}, "contacts_of_bonding_length_between_copies": {"Si–Si": 27}, "it_rebuilds_the_face": "It moves atoms of the slab by up to about 1.4 Å."}, "known_errors": ["Against 9 binding energies of H, O and small molecules on Ru, Rh and Ir, derived from measurements, the mean absolute error was 0.33 eV (29% of the mean size) in rev-vdW-DF2, 0.49 (43%) in r²SCAN+rVV10, 0.33 (29%) in optB88-vdW and 0.29 (25%) in RPBE. In rev-vdW-DF2, all of them were too strong. RPBE's error is mostly that of NH₃ and two alkanes, which it binds too weakly or not at all. In rev-vdW-DF2, 7 differences between them of over 0.2 eV (0.61 on average) were 25% off, and 100% had the right sign. So rev-vdW-DF2 missed our pass mark (0.2 eV and 25%, with differences under 50% off and 85% right in sign). Trends between faces are barely tested. No measured case had a halogen, a precursor or a large ligand, or was on Mo or a compound.", "That check is of clean faces. Among spectators only two values were checked, water's binding among O on Ru and CO's barrier to burning among O on Rh (with 0.44 of a layer, against the measured 0.5), and the mean absolute error was 0.18 eV (20% of the mean size) in rev-vdW-DF2, 0.33 (37%) in r²SCAN+rVV10, 0.18 (21%) in optB88-vdW and 0.27 (30%) in RPBE. These are too few for a pass.", "A lower arrangement may exist. A fragment that is no step's reactant has seldom had such a start.", "Of 161 random states and tops on covered faces, a search twice as long from another seed found one lower by over 0.1 eV for 29 (18%), by 1.12 eV at most, and only a higher one for 25. It found one for 1 of the 2 that had none.", "In 14 random cases with no spin in the narrower cells, VASP's r²SCAN+rVV10 gave the saddles' heights over their two ends within 0.008 eV of this program's on average (1.0% of their mean size), and 0.04 eV at worst."], "search": "The learned potential PET-MAD relaxed 112 starts, and then 96 changes to the lowest. Another learned potential relaxed the lowest again, with more starts. DFT relaxed 2 of the proposed structures.", "reaction": "6 CH4(g) → cyclo[CCCCHCHCH]* + 10.5 H2(g)", "its_energy_eV": {"covered": {"rev-vdW-DF2": 6.5, "r²SCAN+rVV10": 7.29, "optB88-vdW": 6.29, "RPBE": 8.06, "range": "1.77 eV, 25% of their mean size (1.00 eV without RPBE)", "signs": "agree"}, "clean": {"rev-vdW-DF2": 6.69, "r²SCAN+rVV10": 7.55, "optB88-vdW": 6.57, "RPBE": 8.14}}, "rise_from_the_clean_face_eV": {"rev-vdW-DF2": -0.19, "r²SCAN+rVV10": -0.27, "optB88-vdW": -0.28, "RPBE": -0.07, "range": "0.21 eV, 104% of their mean size (0.09 eV without RPBE)", "signs": "agree"}, "in_rev-vdW-DF2": {"bonded": "C to 1 Si (×3)", "bonded_on_the_clean_face": "C to 1 Si (×3)", "bonds_to_the_slab_Å": {"C1–Si(l)": [1.88], "C2–Si(l)": [1.9], "C9–Si(l)": [1.9]}, "own_bonds_Å": {"C1–C2": 1.42, "C2–C3": 1.4, "C3–H4": 1.09, "C3–C5": 1.4, "C5–H6": 1.09, "C5–C7": 1.4, "C7–H8": 1.09, "C1–C9": 1.42, "C7–C9": 1.4}, "bader_charge_e": -2.0, "bader_charges_e": {"C1": -0.71, "C2": -0.67, "C3": -0.01, "H4": 0.03, "C5": -0.01, "H6": 0.03, "C7": -0.01, "H8": 0.03, "C9": -0.67}, "work_function_eV": {"the_layer_alone": 4.77, "with_it": 4.31}, "structure_Å": "C1 0.00 0.00 2.47; C2 -1.13 -0.53 3.14; C3 -1.39 -0.11 4.46; H4 -2.27 -0.48 4.99; C5 -0.55 0.82 5.08; H6 -0.76 1.14 6.10; C7 0.54 1.37 4.40; H8 1.17 2.11 4.90; C9 0.83 0.97 3.08; Si(l) 0.30 -0.78 0.79; Si(l) -2.41 -1.36 2.01; Si(l) 2.33 1.43 2.01"}, "doubts": ["Some of these results are doubtful; see the notes after them."], "notes_on_the_results": {"doubts": ["cyclo[CCCCHCHCH]* moves an atom of the slab or the layer by 1.16 Å, so it doesn't simply lie on the face as that was cut."]}, "run_times": ["a search for a fragment's layers with the learned potential PET-MAD (113 atoms): 3,032 s on 16 vCPUs (AMD EPYC).", "anneals by molecular dynamics, and relaxations with a learned potential, and not DFT (102 atoms): 103 s on one shared H100.", "relaxations with a learned potential, and not DFT, 2 runs (102 to 111 atoms): 2 to 29 s each on one shared H100.", "rev-vdW-DF2 relaxation of a slab in our DFT code, 7 runs (102 to 111 atoms): 54 to 174 s each on 16 vCPUs (AMD EPYC).", "rev-vdW-DF2 single point on a slab in our DFT code, with a search for lower electronic states, 4 runs (102 to 111 atoms): 28 to 535 s each on 16 vCPUs (AMD EPYC, Intel Xeon).", "a search for a fragment's poses with the learned potential PET-MAD (111 atoms): 1,157 s on 16 vCPUs (AMD EPYC).", "r²SCAN+rVV10 single point on a slab in our DFT code, with a search for lower electronic states, 2 runs (102 to 111 atoms): 154 to 164 s each on 16 vCPUs (AMD EPYC).", "optB88-vdW single point on a slab in our DFT code, with a search for lower electronic states, 2 runs (102 to 111 atoms): 45 to 79 s each on 16 vCPUs (AMD EPYC, Intel Xeon).", "RPBE single point on a slab in our DFT code, with a search for lower electronic states, 2 runs (102 to 111 atoms): 41 to 51 s each on 16 vCPUs (AMD EPYC).", "rev-vdW-DF2 force constants of an adsorbate by finite differences in our DFT code, 2 runs (111 atoms): 375 to 661 s each on 16 vCPUs (AMD EPYC, Intel Xeon)."]}